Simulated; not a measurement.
{"formula": "KAuNpTe3", "space_group": "Cmcm", "property": "magnetic ground state among collinear orders", "method": {"name": "r²SCAN+rVV10", "program": "dft", "known_error": "On compounds of Ce, Yb and the actinides in our tests, it told rightly whether a magnet has a net moment or is an antiferromagnet in 29 of 41, and gave moments to 30 of 43 that have no magnetic order."}, "notes": ["The moments are spins alone, and a site's is that within a sphere whose radius is about 0.4 of its atom's shortest bond.", "A label such as Te1 counts that element's sites, in the structure's order.", "The values with spin–orbit coupling rest on a further run, with no atom moved and the spins started along c. All the others leave it out. A small change in an actinide's spin doesn't show that the coupling matters little.", "A partly filled 5f shell has several states in r²SCAN, and a calculation can end in one that is up to 0.1 eV per atom above the lowest, with another gap and another ranking of the magnetic orders.", "The moments on neptunium are the spins alone, without the orbital moment, which opposes the spin and is usually as large or larger. The real moments on neptunium, and their order, may be quite different, or they may vanish.", "The fillings of the 5f orbitals in these states weren't compared, so some of the difference between them may not be a coupling of the spins.", "With moments on an open 5f shell, the gap in r²SCAN+rVV10 was typically one to two thirds of HSE06's in our tests, both without spin–orbit coupling, which may narrow them."], "caution": "Some of these results are doubtful; see the notes after them.", "values": {"magnetic_order": "antiferromagnetic", "kind_of_order_is_decided_in_this_method": true, "net_moment_μB_per_formula_unit": 0.0, "site_moments_μB": {"Np": [3.36, -3.36], "Te1": [0.08, -0.08, 0.0]}, "with_spin_orbit": {"sizes_of_spin_moments_μB": {"Np": 3.18}}, "without_it_on_the_same_k_points": {"sizes_of_spin_moments_μB": {"Np": 3.36}}, "list_of_orders": [{"order": "spins opposed in half of the Np–Np pairs at 4.36 Å, none at 5.69 Å and 1/4 at 8.01 Å", "energy_meV_per_magnetic_atom": -9.2}, {"order": "the ground state's order (spins opposed in all of the Np–Np pairs at 4.36 Å, half at 5.69 Å and half at 8.01 Å)", "energy_meV_per_magnetic_atom": -5.8}, {"order": "spins opposed in none of the Np–Np pairs at 4.36 Å, half at 5.69 Å and all at 8.01 Å", "energy_meV_per_magnetic_atom": -2.4}, {"order": "parallel spins", "energy_meV_per_magnetic_atom": 0}]}, "structure": {"cell": {"a": 4.379, "b": 15.4, "c": 11.335}, "sites": [["K", "4c", 0, 0.2431, 0.25], ["Au", "4c", 0, 0.5362, 0.25], ["Np", "4a", 0, 0, 0], ["Te", "4c", 0, 0.9242, 0.25], ["Te", "8f", 0, 0.3642, 0.5504]], "relaxed_in": "r²SCAN+rVV10", "starting_structure": "a calculated one from the Open Quantum Materials Database"}, "ground_state": {"method": "r²SCAN+rVV10", "program": "dft", "energy_above_hull_meV_per_atom": 0}, "notes_on_the_results": {"notes": ["By their coarse meshes of k-points, the list's energies can be several meV off.", "Spins are opposed in all of the Np–Np pairs at 4.38 Å and in half at 5.67 Å. The spins form (111) layers 2.0 Å apart, two up and two down.", "This is the lowest state found from ten collinear starts. The list's distances and energies, per Np, are from rougher runs with fewer k-points, on the structure relaxed from parallel spins. With the two compared states relaxed and with the full k-points, this state lies 83 meV per Np below parallel spins. The order that is lowest in the list ends 62 meV per Np above this one. The list leaves out further states, from +0.1 up.", "The ground state's band edges weren't searched for again with spin–orbit coupling, so its gap with that may be too wide."]}}